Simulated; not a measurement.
{"formula": "BaGeF6", "space_group": "R-3m", "property": "Seebeck coefficient against doping and temperature", "of": {"carriers": "holes"}, "method": {"name": "Boltzmann equation at a constant relaxation time, on HSE06's bands with spin–orbit coupling, as our own script fitted them to its levels and r²SCAN's", "program": "The DFT code and BoltzTraP2 26.3.1"}, "notes": ["BoltzTraP2 interpolated the bands from 85 k-points that symmetry leaves distinct, and misses further points near the edges by about 1 meV.", "Each mass is that of one parabolic band with as many holes and the same conductivity or Seebeck coefficient.", "The values without an axis are for grains of all orientations side by side.", "While one sign of carrier conducts, the coefficient depends on how the relaxation time changes with energy, and not on its length. The second set of values has scattering in proportion to the density of states, which in doped crystals missed measurements by more, nearly always falling short, and sometimes had the wrong sign.", "Doping only moves the Fermi level in the static crystal's bands, which is crude at 10²¹ per cm³. Phonon drag and polarons are left out, and whether the crystal can be so doped or so heated isn't calculated.", "The remaining notes are on the crystal's structure and ground state.", "The gap of a halide in r²SCAN is typically 25 to 35% too narrow, by our tests."], "caution": "Some of these results are doubtful; see the notes after them.", "structure": {"cell": {"a": 7.341, "c": 7.107}, "sites": [["Ba", "3a", 0, 0, 0], ["Ge", "3b", 0, 0, 0.5], ["F", "18h", 0.1137, 0.8863, 0.6515]], "relaxed_in": "r²SCAN", "starting_structure": "a measured one from the Crystallography Open Database"}, "values": {"net_doping_per_cm3": [1e+18, 1e+19, 1e+20, 1e+21], "seebeck_coefficient_microvolt_per_K": {"300 K": [659, 461, 267, 101], "600 K": [746, 548, 351, 164], "900 K": [792, 594, 396, 202]}, "seebeck_coefficient_with_scattering_by_density_of_states_microvolt_per_K": {"300 K": [605, 408, 216, 61], "600 K": [691, 493, 296, 112], "900 K": [739, 541, 343, 151]}, "seebeck_coefficient_by_axis_microvolt_per_K": {"a": {"300 K": [659, 461, 267, 101], "600 K": [746, 548, 351, 163], "900 K": [791, 592, 394, 200]}, "c": {"300 K": [658, 460, 266, 100], "600 K": [749, 551, 354, 170], "900 K": [802, 604, 407, 215]}}, "conductivity_over_relaxation_time_1e18_per_ohm_m_s": {"300 K": [0.0086, 0.086, 0.86, 8.0], "600 K": [0.0076, 0.076, 0.75, 7.0], "900 K": [0.0062, 0.062, 0.62, 5.7]}, "conductivity_over_relaxation_time_by_axis_1e18_per_ohm_m_s": {"a": {"300 K": [0.011, 0.11, 1.1, 11], "600 K": [0.01, 0.1, 1.0, 9.2], "900 K": [0.0082, 0.082, 0.81, 7.5]}, "c": {"300 K": [0.0031, 0.031, 0.3, 2.8], "600 K": [0.0027, 0.027, 0.27, 2.5], "900 K": [0.0023, 0.023, 0.23, 2.1]}}, "fermi_level_below_the_valence_band_top_eV": {"300 K": [-0.13, -0.07, -0.01, 0.09], "600 K": [-0.33, -0.21, -0.08, 0.06], "900 K": [-0.54, -0.37, -0.19, 0.01]}, "conductivity_mass_in_electron_masses": {"300 K": [3.3, 3.3, 3.3, 3.5], "600 K": [3.7, 3.7, 3.7, 4.0], "900 K": [4.5, 4.5, 4.6, 4.9]}, "seebeck_mass_in_electron_masses": {"300 K": [3.6, 3.6, 3.6, 3.6], "600 K": [3.5, 3.5, 3.5, 3.5], "900 K": [3.4, 3.4, 3.4, 3.3]}, "highest_power_factor_over_relaxation_time_1e10_W_per_m_K2_s": {"300 K": 8.6, "600 K": 19, "900 K": 23}, "doping_at_that_power_factor_per_cm3": {"300 K": 5e+20, "600 K": 1e+21, "900 K": 1e+21}, "seebeck_coefficient_at_that_power_factor_microvolt_per_K": {"300 K": 139, "600 K": 164, "900 K": 202}, "gap_of_these_bands_eV": 8.57}, "ground_state": {"method": "r²SCAN", "program": "dft", "energy_above_hull_meV_per_atom": 0, "magnetic_order": "none"}, "notes_on_the_results": {"notes": ["The bands are r²SCAN's, corrected by a fit to HSE06's own levels at 57 k-points. Near the edges the fit misses a point that is left out of it by about 1 meV, on average.", "The bands have a gap of 8.57 eV, against a gap of 7.07 eV in r²SCAN with spin–orbit coupling.", "Within 0.3 eV of their top, the valence bands have maxima at Γ (one valley).", "The highest power factor is sought among the dopings of 10¹⁷ to 10²¹ per cm³ that give the coefficient the carriers' own sign, and leave the Fermi level within 0.5 eV of the gap. At 600 and 900 K it is still rising at one of those limits."], "on_the_method": {"known_error": "In our only tests with gaps over 1 eV in r²SCAN, on three oxides and TiCoSb, whose gaps reach 2.2 eV, it fell short of all 14 measured coefficients, typically by a third."}}, "run_times": {"this_property": ["r²SCAN+SOC single point with band energies, 2 runs (8 atoms, 100 k-points): 9 s (bands at 46 k-points) and 11 s (bands at 47 k-points) on 16 vCPUs (AMD EPYC).", "r²SCAN+SOC single point with band energies, 2 runs (8 atoms, 100 k-points): 15 s (bands at 16 k-points) and 20 s (bands at 12 k-points) on 4 vCPUs.", "Gaussian-process model of a hybrid's correction to the bands, 3 runs: 1 to 2 s each on 4 vCPUs (AMD EPYC), summing to 4 s.", "HSE06+SOC single point with band energies, 2 runs (8 atoms, 54 k-points, light settings): 52 s (bands at 25 k-points) and 52 s (bands at 20 k-points) on 16 vCPUs (AMD EPYC).", "BoltzTraP2, band interpolation and Boltzmann transport (8 atoms, 8 bands, 85 irreducible k-points): 5 s on 4 vCPUs (AMD EPYC).", "BoltzTraP2, band interpolation and search for valleys (8 atoms, 8 bands, 85 irreducible k-points): 2 s on 4 vCPUs (AMD EPYC).", "Together these used 36 vCPU-minutes."]}}